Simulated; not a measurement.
{"title": "Selective deposition: H₂ [hydrogen] on what MoCl₅ [molybdenum pentachloride] leaves on amorphous Ta₂O₅ with 4.7 OH per nm²", "notation": "A star marks what is bound to the surface. Where an atom is called the face's, it may be the fragment's.", "series": [{"series": "Selective deposition: H₂ [hydrogen] on what MoCl₅ [molybdenum pentachloride] leaves on each surface", "what_changes": "the surface"}, {"series": "Selective deposition: H₂ [hydrogen] on what each precursor leaves on amorphous Ta₂O₅ with 4.7 OH per nm²", "what_changes": "the precursor"}, {"series": "Selective deposition: each co-reactant on what MoCl₅ [molybdenum pentachloride] leaves on amorphous Ta₂O₅ with 4.7 OH per nm²", "what_changes": "the co-reactant"}], "method": {"slab": "The slab was cut from a glass that the learned potential PET-MAD-S 1.6 quenched from the melt, and that r²SCAN+rVV10 relaxed to zero stress. Its lower part is held, and carries three split water molecules. That potential placed the water, and annealed the slab, and r²SCAN+rVV10 then chose among several forms. It carries the product of the fastest first reaction that was found, MoCl₅ → MoCl₄* + Cl*, with one of the face's O pulled off it and onto the Mo in the product's settled form. For this record DFT relaxed all but the 49 held atoms of the slab's 108 (MoTa₂₄H₁₂O₆₆Cl₅), in a periodic cell of 11.13 by 11.42 Å at 92° (1.27 nm²) that is 27.5 Å high.", "dft": "Plane-wave PAW DFT, with a cutoff of 540 eV (around which the plane waves fade out), the Γ point alone, Gaussian smearing of 0.01 eV and a dipole correction. Each gas is one molecule in a box, at the same cutoff. Structures were converged on r²SCAN+rVV10's own forces, to 0.03 eV/Å unless a doubt says otherwise, by our optimiser, in which a learned potential only chooses the next point. Each energy is then a single point with a search for lower electronic states, magnetic ones included. The values in HSE06-D3(BJ), optB88-vdW, rev-vdW-DF2 and ωB97M-V are such single points on r²SCAN+rVV10's structures, and not those methods' own minima or saddles.", "search_for_poses": "The bound state is the lowest unreacted one that the searches for reactions met, so only places near the reacting sites were tried.", "search_for_reactions": "The sorts of reaction were chosen by rule, from the molecule's groups and the face's sites. Each was searched with the potential PET-MAD (PET-MAD-S 1.6, learned from r²SCAN without spin), with D3(BJ) added, from many docked starts at a few sites of each kind, by climbing from half-made bonds and by driving them. A second search with a learned potential proposed further paths. DFT followed the likeliest paths of the likeliest sorts, going by their tops and by how firmly their products are held. A product is its own path's, and a lower one may lie at another site. A saddle has a negative curvature in DFT, and was followed down on both sides. No barrier was searched for between the gas, the bound state and a path's own start. A lower path, or another reaction altogether, may exist.", "states": "All of these are r²SCAN+rVV10's, unless a key names another method. An atom's number is its place in the cell, and a bonded neighbour is any atom within about 1.3 times the sum of the covalent radii, which at a saddle can be a mere contact. Energies count from the surface before the step, with any arriving gas far away. An imaginary wavenumber is from DFT's curvature along a direction that the optimiser's model gave, so its size is a lower limit. Atoms' moments are Hirshfeld's. A slab's gap and edges are those of the whole thin slab at its k-points, surface states and underside included, so they aren't the material's own. Where a molecule has no bound empty level, its LUMO is a state of its box. The dipole is the whole cell's, and is positive where its positive end is on top. Lists of vibrations hold the other atoms still, and so can give a smaller imaginary one. Positions are those of the molecule and the atoms that hold it, with the vacuum along +z."}, "known_errors": ["This method's transition states missed our check against measurements: r²SCAN+rVV10 put 18 of 19, mostly of small molecules on silicon and metals, lower against the gas than experiments do, and was off by 0.38 eV on average (76% of their mean size, or 3.7 decades in a rate at 250 °C), and rev-vdW-DF2 by 0.30 eV (59%). A second check judged r²SCAN+rVV10's mean errors by pass marks that we fixed beforehand. Its measurements are mostly of small molecules, and its desorptions mostly of weakly bound ones, near 200 K. The 55 free-energy barriers to desorption from metals were 22% off, mostly too high, which passes, but is no better than guessing one value for all (rev-vdW-DF2 was 30% off, mostly too low, and misses). Without Au and Ag r²SCAN+rVV10's error is 32%, which would miss. The 31 on bare oxides and graphite were 18% off, which passes (rev-vdW-DF2 was 29% off, and misses). The 20 prefactors of desorption were 1.5 decades off, mostly too high, which only just passes, but is no better than guessing one value for all. The 16 free-energy barriers to a first reaction on metals were 26% off, mostly too low, which misses (rev-vdW-DF2 was 26% off, mostly too low, and misses). The 14 free-energy barriers to a layer's decomposition on metals were 51% off, mostly too high, which misses, and is no better than guessing one value for all (rev-vdW-DF2 was 50% off, and misses). The worst was four times too high, in a perfect layer that left its fragments no free site, and 3 more layers gave no value. The 10 chances that a precursor reacts at a collision were 4.2 decades off, too high in 8, which misses, and is no better than guessing one value for all (rev-vdW-DF2 was 4.0 decades off, too high in 8, and misses). About half of those references are our estimates from the dose that saturates a face, whereas the calculation is for its best site. The 12 chances that H₂ or CH₄ reacts at a collision with a metal were 1.6 decades off, too high in 12, which passes (rev-vdW-DF2 was 1.0 decades off, too high in 10, and passes). The 43 full layers' densities were 27% off, which misses. On metals the outcome was right for 42 of 43 molecules that react on heating, and 18 of 27 that leave whole, which misses. Another 5 of its slowest cases hadn't ended. No rate was checked for a precursor of Mo, Ru or Hf, on a native oxide, or for any precursor on a layer.", "In r²SCAN+rVV10, 39 bound states moved by 0.02 eV on average (1% of the binding), and by 0.2 eV at most. The tops of 34 fastest reactions moved by 0.11 eV (11% of the barrier): four were lower by 0.1 to 0.5 eV, and three were higher, the worst by 0.8 and 1.2 eV. Once a slower reaction's top fell by 0.5 eV, which made it the fastest. Both searches share their potentials and their rules for sites, so they can miss the same path.", "Outside the rates, energies are electronic ones, extrapolated to no smearing, with no zero-point, thermal or entropy terms and no spin–orbit coupling. They hold for this slab and coverage, and the slab's size wasn't varied for this case.", "The face is one ideal slab, without steps, defects or impurities other than any that its description names, and it carries one such molecule in each cell.", "These are calculated steps on ideal slabs, and no forecast of whether or where a film grows, even where the methods agree. A rule that we built on such steps called 22 of 50 published cases of selective deposition rightly (44%), where always saying “no selectivity” gets 25.", "The Ta₂O₅ slab isn't in its lowest form. The values here count from the slab as it was prepared, unless they say otherwise."], "doubts": ["This is one patch of 1.3 nm² of one glass, whose sites differ from each other and from other patches'.", "The fragment is taken as given. By r²SCAN+rVV10 at 250 °C and 10 Pa it forms at 10^4.1 s⁻¹ for each site. That first reaction has doubts of its own."], "binding": {"value": {"quantity": "adsorption energy, which is negative where it binds. With its sign turned it's the barrier to desorption, if none lies in the way of adsorption", "eV": {"r²SCAN+rVV10": -0.1, "HSE06-D3(BJ)": -0.14, "optB88-vdW": -0.13, "rev-vdW-DF2": -0.08, "ωB97M-V": -0.11}, "agreement": "The slab's 5 methods with dispersion agree on the sign, and span 0.06 eV, about a value near zero."}, "held_by": "no bond or hydrogen bond, going by distances", "shortest_distances_Å": {"its H to the face's O": 2.77}, "states": {"the surface alone": {"bonded_neighbours_Å": {"O81": "Ta74 1.88, Ta76 1.96", "Cl106": "Ta76 2.45"}, "bader_charges_e": {"O81": -1.17, "Cl106": -0.66}, "moments_muB": {"cell": 1.0, "Mo103": 0.82}, "gap_eV": {"r²SCAN+rVV10": 1.85, "HSE06-D3(BJ)": 3.03}, "band_edges_from_the_vacuum_eV": {"r²SCAN+rVV10": {"highest_filled": -6.27, "lowest_empty": -4.42}, "HSE06-D3(BJ)": {"highest_filled": -7.15, "lowest_empty": -4.12}}, "dipole_e_Å": -0.55}, "the free molecule": {"bonded_neighbours_Å": {"H109": "H110 0.74", "H110": "H109 0.74"}, "bader_charges_e": {"H109": 0.0, "H110": 0.0}, "homo_lumo_gap_eV": {"r²SCAN+rVV10": 10.91, "HSE06-D3(BJ)": 11.49}}, "the bound molecule": {"bonded_neighbours_Å": {"O81": "Ta74 1.88, Ta76 1.96", "Cl106": "Ta76 2.45", "H109": "H110 0.74", "H110": "H109 0.74"}, "bader_charges_e": {"O81": -1.18, "Cl106": -0.66, "H109": 0.0, "H110": -0.01, "sum over the atoms from the gas": 0.0}, "moments_muB": {"cell": 1.0, "Mo103": 0.82}, "gap_eV": {"r²SCAN+rVV10": 1.84, "HSE06-D3(BJ)": 3.03}, "dipole_e_Å": -0.52}}, "vibrations": {"method": "r²SCAN+rVV10, harmonic, with imaginary wavenumbers written as negative", "moving_atoms": "H2", "zero_point_energy_less_the_reactants_eV": 0.05, "wavenumbers_per_cm": [4378, 269, 202, 190, 108, 86]}, "positions_Å": "Ta74 -1.00 -4.41 14.11; Ta76 2.17 -5.59 14.00; O81 0.64 -4.80 14.93; Cl106 2.94 -6.58 16.11; H109 0.89 -4.20 18.17; H110 0.93 -4.76 17.68"}, "reactions": [{"sort": "transfer of its hydrogen to the fragment's Cl", "equation": "MoOCl₄* + H₂ → MoHOCl₃* + HCl", "reacting_bonds": {"where_the_path's_search_began": "at the grafted Mo, with the molecule's hydrogen going straight to the Cl", "bonds_to_form": ["H110–Cl105", "Mo103–H109"], "bonds_to_break": ["H109–H110"], "bonds_free_to_break_or_stay": ["Mo103–Cl105"]}, "outcome": "One saddle was found on the path.", "values": [{"quantity": "barrier, from the bound molecule to the highest saddle", "eV": {"r²SCAN+rVV10": 1.15, "HSE06-D3(BJ)": 1.24, "optB88-vdW": 1.26, "rev-vdW-DF2": 1.2, "ωB97M-V": 1.3}, "agreement": "The slab's 5 methods with dispersion span 0.15 eV, or 13% of r²SCAN+rVV10's value."}, {"quantity": "energy of the highest saddle, from the reactants apart", "eV": {"r²SCAN+rVV10": 1.05, "HSE06-D3(BJ)": 1.1, "optB88-vdW": 1.13, "rev-vdW-DF2": 1.12, "ωB97M-V": 1.18}, "agreement": "The slab's 5 methods with dispersion agree on the sign, and span 0.13 eV, or 12% of r²SCAN+rVV10's value."}, {"quantity": "reaction energy with all the products on the surface, from the reactants apart", "eV": {"r²SCAN+rVV10": 0.83, "HSE06-D3(BJ)": 0.7, "optB88-vdW": 0.86, "rev-vdW-DF2": 0.81, "ωB97M-V": 0.77}, "agreement": "The slab's 5 methods with dispersion agree on the sign, and span 0.16 eV, or 19% of r²SCAN+rVV10's value."}, {"quantity": "reaction energy with the by-product in the gas, from the reactants apart", "eV": {"r²SCAN+rVV10": 1.26, "HSE06-D3(BJ)": 1.14, "optB88-vdW": 1.3, "rev-vdW-DF2": 1.23, "ωB97M-V": 1.03}, "agreement": "The slab's 5 methods with dispersion agree on the sign, and span 0.27 eV, or 21% of r²SCAN+rVV10's value."}, {"quantity": "desorption energy of the by-product, which includes the surface's relaxation afterwards, with no barrier searched for", "eV": {"r²SCAN+rVV10": 0.42, "HSE06-D3(BJ)": 0.43, "optB88-vdW": 0.44, "rev-vdW-DF2": 0.42, "ωB97M-V": 0.27}, "agreement": "The slab's 5 methods with dispersion agree on the sign, and span 0.17 eV, or 40% of r²SCAN+rVV10's value."}], "states": [{"state": "the path's start", "is": "a minimum", "energy_eV": -0.02, "lengths_Å": {"H110–Cl105": 3.42, "Mo103–H109": 4.08, "H109–H110": 0.74, "Mo103–Cl105": 2.33}}, {"state": "the saddle", "is": "a saddle", "energy_eV": 1.05, "lengths_Å": {"H110–Cl105": 1.58, "Mo103–H109": 1.84, "H109–H110": 0.97, "Mo103–Cl105": 3.08}, "angles_deg": {"H109–H110–Cl105": 169, "Mo103–Cl105–H110": 41, "H110–H109–Mo103": 95, "Cl105–Mo103–H109": 56}, "imaginary_wavenumber_per_cm": 181, "bonded_neighbours_Å": {"Mo103": "O97 1.65, H109 1.84, H110 2.15, Cl104 2.32, Cl108 2.34, Cl107 2.39", "Cl105": "H110 1.58", "H109": "H110 0.97, Mo103 1.84", "H110": "H109 0.97, Cl105 1.58, Mo103 2.15"}, "bader_charges_e": {"Mo103": 2.16, "Cl105": -0.57, "H109": -0.29, "H110": 0.3}, "moments_muB": {"cell": 1.0, "Mo103": 0.82}, "gap_eV": {"r²SCAN+rVV10": 1.83, "HSE06-D3(BJ)": 2.99}, "dipole_e_Å": -0.38}, {"state": "the path's end", "is": "a minimum", "energy_eV": 0.83, "lengths_Å": {"H110–Cl105": 1.33, "Mo103–H109": 1.73, "H109–H110": 1.42, "Mo103–Cl105": 4.3}, "bonded_neighbours_Å": {"Mo103": "O97 1.65, H109 1.73, Cl104 2.34, Cl108 2.35, Cl107 2.39", "Cl105": "H110 1.33", "H109": "Mo103 1.73", "H110": "Cl105 1.33"}, "bader_charges_e": {"Mo103": 2.1, "Cl105": -0.37, "H109": -0.34, "H110": 0.34}, "moments_muB": {"cell": 1.0, "Mo103": 0.84}, "gap_eV": {"r²SCAN+rVV10": 1.9, "HSE06-D3(BJ)": 3.05}, "dipole_e_Å": -0.54}, {"state": "the surface after the step", "is": "a minimum", "lengths_Å": {"Mo103–H109": 1.7}, "bonded_neighbours_Å": {"Mo103": "O97 1.65, H109 1.70, Cl108 2.36, Cl104 2.36, Cl107 2.40", "H109": "Mo103 1.70"}, "bader_charges_e": {"Mo103": 2.07, "H109": -0.3}, "moments_muB": {"cell": 1.0, "Mo103": 0.85}, "gap_eV": {"r²SCAN+rVV10": 1.7, "HSE06-D3(BJ)": 2.84}, "band_edges_from_the_vacuum_eV": {"r²SCAN+rVV10": {"highest_filled": -5.81, "lowest_empty": -4.11}, "HSE06-D3(BJ)": {"highest_filled": -6.64, "lowest_empty": -3.81}}, "dipole_e_Å": -0.46}, {"state": "the leaving gas", "is": "a molecule of HCl", "lengths_Å": {"H110–Cl105": 1.28}, "bonded_neighbours_Å": {"Cl105": "H110 1.28", "H110": "Cl105 1.28"}, "bader_charges_e": {"Cl105": -0.29, "H110": 0.29}, "homo_lumo_gap_eV": {"r²SCAN+rVV10": 7.77, "HSE06-D3(BJ)": 8.29}}], "vibrations_at_its_top": {"method": "r²SCAN+rVV10, harmonic, with imaginary wavenumbers written as negative", "moving_atoms": "H2ClMoO", "zero_point_energy_less_the_reactants_eV": 0.09, "wavenumbers_per_cm": [1772, 1563, 1086, 1051, 900, 515, 495, 267, 247, 173, 149, 112, 83, 62, -157]}, "positions_Å": {"the saddle": "O97 2.24 -1.39 18.82; Mo103 1.09 -0.53 18.01; Cl104 0.53 -1.65 16.06; Cl105 -0.77 1.88 17.50; Cl107 2.42 1.00 16.74; Cl108 -0.92 -1.24 18.96; H109 0.92 0.92 19.14; H110 0.27 1.38 18.58", "the surface after the step": "O97 2.10 -1.05 19.09; Mo103 1.01 -0.43 18.00; Cl104 0.52 -1.71 16.08; Cl107 2.29 1.06 16.62; Cl108 -1.12 -1.00 18.84; H109 0.54 1.09 18.58"}}, {"sort": "transfer of its hydrogen to the fragment's O", "equation": "MoOCl₄* + H₂ → MoHCl₄(OH)*", "reacting_bonds": {"where_the_path's_search_began": "at the grafted Mo, with the molecule's hydrogen going straight to the O", "bonds_to_form": ["H110–O97", "Mo103–H109"], "bonds_to_break": ["H109–H110"]}, "outcome": "One saddle was found on the path.", "doubts": ["Some of these results are doubtful; see the notes after them."], "values": [{"quantity": "barrier, from the bound molecule to the highest saddle", "eV": {"r²SCAN+rVV10": 1.85, "HSE06-D3(BJ)": 2.03, "optB88-vdW": 1.98, "rev-vdW-DF2": 1.86, "ωB97M-V": 2.12}, "agreement": "The slab's 5 methods with dispersion span 0.27 eV, or 15% of r²SCAN+rVV10's value."}, {"quantity": "energy of the highest saddle, from the reactants apart", "eV": {"r²SCAN+rVV10": 1.75, "HSE06-D3(BJ)": 1.89, "optB88-vdW": 1.85, "rev-vdW-DF2": 1.78, "ωB97M-V": 2.01}, "agreement": "The slab's 5 methods with dispersion agree on the sign, and span 0.26 eV, or 15% of r²SCAN+rVV10's value."}, {"quantity": "reaction energy with all the products on the surface, from the reactants apart", "eV": {"r²SCAN+rVV10": 0.81, "HSE06-D3(BJ)": 0.75, "optB88-vdW": 0.92, "rev-vdW-DF2": 0.89, "ωB97M-V": 0.84}, "agreement": "The slab's 5 methods with dispersion agree on the sign, and span 0.17 eV, or 21% of r²SCAN+rVV10's value."}], "states": [{"state": "the saddle", "is": "a saddle", "energy_eV": 1.75, "lengths_Å": {"H110–O97": 1.17, "Mo103–H109": 1.82, "H109–H110": 1.16}, "angles_deg": {"H109–H110–O97": 135, "H110–H109–Mo103": 75}, "imaginary_wavenumber_per_cm": 1408, "bonded_neighbours_Å": {"O97": "H110 1.17, Mo103 1.78", "Mo103": "O97 1.78, H109 1.82, H110 1.90, Cl104 2.29, Cl105 2.40, Cl108 2.40, Cl107 2.41", "H109": "Mo103 1.82", "H110": "O97 1.17, Mo103 1.90"}, "bader_charges_e": {"O97": -0.88, "Mo103": 2.17, "H109": -0.3, "H110": 0.46, "sum over the atoms from the gas": 0.16}, "moments_muB": {"cell": 1.0, "Mo103": 0.83}, "gap_eV": {"r²SCAN+rVV10": 1.53, "HSE06-D3(BJ)": 2.77}, "dipole_e_Å": -0.76}, {"state": "the path's end", "is": "a minimum", "energy_eV": 0.81, "lengths_Å": {"H110–O97": 0.97, "Mo103–H109": 1.66, "H109–H110": 2.41}, "bonded_neighbours_Å": {"O97": "H110 0.97, Mo103 1.89", "Mo103": "H109 1.66, O97 1.89, Cl104 2.26, Cl108 2.34, Cl105 2.35, Cl107 2.56", "H109": "Mo103 1.66", "H110": "O97 0.97"}, "bader_charges_e": {"O97": -1.08, "Mo103": 2.03, "H109": -0.15, "H110": 0.6, "sum over the atoms from the gas": 0.45}, "moments_muB": {"cell": 1.0, "Mo103": 0.87}, "gap_eV": {"r²SCAN+rVV10": 1.34, "HSE06-D3(BJ)": 2.58}, "dipole_e_Å": -0.64}], "notes_on_the_results": {"doubts": ["The path's start lies 0.52 eV above the adsorbed complex. No path up to it was converged, so a higher saddle may lie there."]}}], "rates": {"about": "Rates are by transition-state theory, from each named method's energies on r²SCAN+rVV10's structures, with a value for each temperature. The spread is the range of the methods' logarithms. rev-vdW-DF2 and optB88-vdW are close kin, so their agreement shows little. Gases are ideal, with their translation, rigid rotation, symmetry number and spin. Calculated vibrations are r²SCAN+rVV10's harmonic ones, of the whole molecule and of the surface's light atoms that it engages. A small imaginary one counts as real, and any under 50 cm⁻¹ is raised to that. Estimated vibrations come from a rule of ours, which turns a gas's rigid motions into soft vibrations and is fitted to calculated ones, so their prefactors are only typical ones. On 919 calculated states, most of them outside that fit, it misses the free energy's thermal part by 12% on average (about 13-fold in a rate at 280 °C), and by far more with bulky ligands, so it's shifted to match a like calculated state where there is one. Where H₂ meets a precursor's fragment, the estimate for a top or an added product is instead the median of the like calculated ones, which misses those by 7% on average. Every site is taken to cover 0.2 nm², to match the calculated one, to ignore its neighbours and to trap each molecule that strikes it while it's empty. Desorption follows from that by detailed balance. “At once” marks a constant over kT/h, about 10¹³ s⁻¹, where this theory fails and no spread is given. A reaction's rate is how fast an unreacted site is converted for good, if that were its only reaction. A product can fall back until its by-product leaves, or until a further step uses it up, which is assumed to take a second. Only the time that a site spends unreacted is counted, so a rate can exceed that step's. The rate includes the wait for a molecule, so it can't exceed the collisions, and methods that all reach that limit may still differ on the barrier. Tunnelling, other conformers and a weakly bound molecule's free gliding are left out, so the spread isn't the whole error. These are single steps on an ideal face, and not rates of growth.", "celsius": [150, 250, 350, 450], "gas_pressure_Pa": 10, "log10_collisions_with_a_site_per_second": [5.3, 5.2, 5.2, 5.1], "the_whole_molecule": {"vibrations": "calculated", "entropy_of_adsorption_J_per_mol_K_at_250_C_and_1_bar": -70, "desorption": {"log10_prefactor_per_second_at_250_C": 12.6, "arrhenius_activation_energy_eV_at_250_C": {"r²SCAN+rVV10": 0.01, "optB88-vdW": 0.04, "HSE06-D3(BJ)": 0.05, "ωB97M-V": 0.02}, "log10_rate_constant_per_second": {"r²SCAN+rVV10": [12.5, 12.6, 12.6, 12.5], "rev-vdW-DF2": [12.8, 12.8, 12.7, 12.7], "optB88-vdW": [12.2, 12.3, 12.3, 12.3], "HSE06-D3(BJ)": [12.1, 12.2, 12.2, 12.3], "ωB97M-V": [12.4, 12.4, 12.5, 12.5], "spread": [0.7, 0.6, 0.5, 0.4]}}, "log10_share_of_sites_taken_if_it_did_not_react": {"r²SCAN+rVV10": [-7.3, -7.4, -7.4, -7.4], "rev-vdW-DF2": [-7.5, -7.6, -7.6, -7.6], "optB88-vdW": [-6.9, -7.1, -7.1, -7.2], "HSE06-D3(BJ)": [-6.8, -7.0, -7.1, -7.1], "ωB97M-V": [-7.1, -7.2, -7.3, -7.3], "spread": [0.7, 0.6, 0.5, 0.5]}}, "reactions": [{"equation": "MoOCl₄* + H₂ → MoHOCl₃* + HCl", "vibrations": "calculated", "over_its_transition_state_from_the_bound_molecule": {"log10_prefactor_per_second_at_250_C": 10.1, "arrhenius_activation_energy_eV_at_250_C": {"r²SCAN+rVV10": 1.1, "rev-vdW-DF2": 1.15, "optB88-vdW": 1.21, "HSE06-D3(BJ)": 1.19, "ωB97M-V": 1.25}, "log10_rate_constant_per_second": {"r²SCAN+rVV10": [-3.1, -0.5, 1.2, 2.4], "rev-vdW-DF2": [-3.6, -1.0, 0.8, 2.0], "optB88-vdW": [-4.4, -1.6, 0.2, 1.6], "HSE06-D3(BJ)": [-4.2, -1.4, 0.4, 1.7], "ωB97M-V": [-4.8, -2.0, 0.0, 1.3], "spread": [1.7, 1.5, 1.2, 1.1]}}, "log10_reverse_rate_constant_per_second": {"r²SCAN+rVV10": [9.9, 10.4, 10.7, 10.9], "rev-vdW-DF2": [8.8, 9.5, 9.9, 10.3], "optB88-vdW": [9.2, 9.8, 10.3, 10.6], "HSE06-D3(BJ)": [7.8, 8.7, 9.3, 9.7], "ωB97M-V": [7.6, 8.5, 9.1, 9.6], "spread": [2.3, 1.9, 1.6, 1.3]}, "desorption_of_its_by_product": {"log10_prefactor_per_second_at_250_C": 15.2, "arrhenius_activation_energy_eV_at_250_C": {"r²SCAN+rVV10": 0.38, "rev-vdW-DF2": 0.37, "optB88-vdW": 0.4, "HSE06-D3(BJ)": 0.39}, "log10_rate_constant_per_second": {"r²SCAN+rVV10": [10.7, 11.6, 12.2, 12.6], "rev-vdW-DF2": [10.8, 11.6, 12.2, 12.6], "optB88-vdW": [10.5, 11.4, 12.0, 12.4], "HSE06-D3(BJ)": [10.6, 11.5, 12.1, 12.5], "ωB97M-V": [12.6, "at once", "at once", "at once"], "spread": [2.1, null, null, null]}}, "log10_chance_that_a_colliding_molecule_reacts_before_it_leaves": {"r²SCAN+rVV10": [-15.7, -13.1, -11.4, -10.2], "rev-vdW-DF2": [-16.4, -13.8, -12.0, -10.7], "optB88-vdW": [-16.6, -13.9, -12.1, -10.8], "HSE06-D3(BJ)": [-16.2, -13.6, -11.8, -10.5], "ωB97M-V": [-17.2, -14.4, -12.5, -11.1], "spread": [1.5, 1.3, 1.1, 0.9]}, "log10_rate_per_site_per_second_if_it_were_the_only_reaction": {"r²SCAN+rVV10": [-10.4, -7.9, -6.3, -5.1], "rev-vdW-DF2": [-11.2, -8.6, -6.8, -5.5], "optB88-vdW": [-11.3, -8.7, -6.9, -5.6], "HSE06-D3(BJ)": [-11.0, -8.4, -6.7, -5.4], "ωB97M-V": [-11.9, -9.2, -7.3, -6.0], "spread": [1.5, 1.3, 1.0, 0.9]}}, {"equation": "MoOCl₄* + H₂ → MoHCl₄(OH)*", "note": "By r²SCAN+rVV10 at 150 °C its product mostly falls back, so its rate rests on the assumed further step, and would be higher if that is quicker.", "vibrations": "calculated and estimated", "over_its_transition_state_from_the_bound_molecule": {"log10_prefactor_per_second_at_250_C": 10.2, "log10_rate_constant_per_second": {"r²SCAN+rVV10": [-11.6, -7.4, -4.6, -2.6], "rev-vdW-DF2": [-11.6, -7.4, -4.6, -2.6], "optB88-vdW": [-13.1, -8.6, -5.6, -3.4], "HSE06-D3(BJ)": [-13.7, -9.1, -6.0, -3.8], "ωB97M-V": [-14.7, -10.0, -6.7, -4.4], "spread": [3.1, 2.6, 2.1, 1.8]}}, "log10_rate_per_site_per_second_if_it_were_the_only_reaction": {"r²SCAN+rVV10": [-21.9, -19.8, -18.3, -17.2], "rev-vdW-DF2": [-22.9, -20.5, -18.9, -17.8], "optB88-vdW": [-23.2, -20.8, -19.2, -18.0], "HSE06-D3(BJ)": [-21.2, -19.1, -17.8, -16.8], "ωB97M-V": [-22.4, -20.0, -18.5, -17.4], "spread": [2.0, 1.7, 1.4, 1.2]}}]}, "run_times": ["r²SCAN+rVV10 relaxation, with the learned potential PET-MAD choosing the steps, 11 runs (108 to 110 atoms): 148 to 423 s each on 16 vCPUs (AMD EPYC, Intel Xeon).", "r²SCAN+rVV10 single point, with a search for lower electronic states, 17 runs (108 to 110 atoms): 93 to 382 s each on 16 vCPUs (AMD EPYC, Intel Xeon).", "r²SCAN+rVV10 relaxation of a molecule in the DFT code, with the learned potential PET-MAD choosing the steps, 2 runs (2 atoms): 13 to 17 s each on 8 vCPUs (AMD EPYC, Intel Xeon).", "r²SCAN+rVV10 single point of a molecule in the DFT code, with a search for lower electronic states, 2 runs (2 atoms): 18 to 34 s each on 8 vCPUs (AMD EPYC, Intel Xeon).", "search for the step's paths with the learned potential PET-MAD and D3(BJ), 2 runs (110 atoms): 2,148 to 2,485 s each on 32 vCPUs (AMD EPYC, Intel Xeon).", "first guesses at the step's saddles with the learned potential PET-MAD and D3(BJ), 2 runs (110 atoms): 258 to 392 s each on 16 vCPUs (AMD EPYC, Intel Xeon).", "searches for saddles and their ends with a learned potential, and not DFT, 6 runs (110 atoms): 30 to 110 s each on one shared H100.", "turning groups about their bonds, with no energies, 2 runs: 2 to 3 s each on 4 vCPUs (Intel Xeon).", "checks of the proposed structures with the learned potential PET-MAD and D3(BJ), 2 runs (110 atoms): 186 to 961 s each on 8 vCPUs (Intel Xeon).", "r²SCAN+rVV10 search for saddles and their ends in the DFT code, with the learned potential PET-MAD choosing the steps, 2 runs (110 atoms): 1,636 to 1,737 s each on 32 vCPUs (AMD EPYC).", "anneals by molecular dynamics, and relaxations with a learned potential, and not DFT, 2 runs (108 to 110 atoms): 47 to 52 s each on one shared H100.", "rev-vdW-DF2 single point of a molecule in the DFT code, with a search for lower electronic states, 2 runs (2 atoms): 10 to 41 s each on 8 vCPUs (AMD EPYC, Intel Xeon).", "optB88-vdW single point of a molecule in the DFT code, with a search for lower electronic states, 2 runs (2 atoms): 9 to 10 s each on 8 vCPUs (AMD EPYC).", "HSE06-D3(BJ) single point of a molecule in the DFT code, with a search for lower electronic states, 2 runs (2 atoms): 9 to 43 s each on 8 vCPUs (AMD EPYC, Intel Xeon).", "ωB97M-V single point of a molecule in the DFT code, with a search for lower electronic states, 2 runs (2 atoms): 25 to 87 s each on 8 vCPUs (AMD EPYC, Intel Xeon).", "rev-vdW-DF2 single point, with a search for lower electronic states (108 atoms): 99 s on 16 vCPUs (AMD EPYC).", "optB88-vdW single point, with a search for lower electronic states (108 atoms): 86 s on 16 vCPUs (AMD EPYC).", "HSE06-D3(BJ) single point, with a search for lower electronic states (108 atoms): 351 s on 16 vCPUs (AMD EPYC).", "ωB97M-V single point, with a search for lower electronic states (108 atoms): 1,172 s on 16 vCPUs (AMD EPYC).", "rev-vdW-DF2 single points on 4 structures in the DFT code, with a search for lower electronic states (110 atoms): 277 s on 16 vCPUs (AMD EPYC).", "optB88-vdW single points on 4 structures in the DFT code, with a search for lower electronic states (110 atoms): 270 s on 16 vCPUs (AMD EPYC).", "HSE06-D3(BJ) single points on 4 structures in the DFT code, with a search for lower electronic states (110 atoms): 991 s on 16 vCPUs (AMD EPYC).", "ωB97M-V single points on 4 structures in the DFT code, with a search for lower electronic states (110 atoms): 3,927 s on 16 vCPUs (AMD EPYC).", "rev-vdW-DF2 single points on 3 structures in the DFT code, with a search for lower electronic states (110 atoms): 267 s on 16 vCPUs (AMD EPYC).", "optB88-vdW single points on 3 structures in the DFT code, with a search for lower electronic states (110 atoms): 270 s on 16 vCPUs (AMD EPYC).", "HSE06-D3(BJ) single points on 3 structures in the DFT code, with a search for lower electronic states (110 atoms): 1,116 s on 16 vCPUs (AMD EPYC).", "ωB97M-V single points on 3 structures in the DFT code, with a search for lower electronic states (110 atoms): 3,356 s on 16 vCPUs (AMD EPYC).", "r²SCAN+rVV10 force constants by finite differences in the DFT code, 7 runs (108 to 110 atoms): 332 to 594 s each on 16 vCPUs (AMD EPYC, Intel Xeon).", "r²SCAN+rVV10 force constants by finite differences in the DFT code, 2 runs (2 atoms): 25 to 36 s each on 8 vCPUs (AMD EPYC, Intel Xeon)."]}